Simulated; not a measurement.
{"formula": "HgCoPu2O8", "space_group": "Cmmm", "property": "orbital make-up of the electronic states", "method": {"name": "r²SCAN+U (U = 2.3 eV on Co and 1 eV on Pu), with Löwdin's projections of the states", "program": "dft", "known_error": "We haven't tested it with a U on an f shell, and without a U another choice of orbitals often changes a share by 10 to 60% of itself, and typically moves a centre by 0.1 eV, or by 0.3 for an early metal's d and 0.7 for a metal's p."}, "notes": ["The DFT code projects the states on free atoms' orbitals, made orthogonal by Löwdin's method, and our own script averages over energy, so counts and shares are approximate.", "A shell's centre is the mean energy of the middle 80% of its filled states, over all its element's atoms, and its marks are the means around their 10% and 90% points. Its count includes its share of the bonds, so a formally empty shell has one too.", "What a shell has below the lowest energy that is counted, as in the 2s bands of N, O and F, is left out, so its count can be short.", "Energies are from the valence-band top, and states are counted down to −12 eV, or −17 for Hg 5d. A shell may have gaps between its marks, so its centre is a mean and needn't be a level. Weight in a distant band can pull a mark far out, and the centre too.", "The U lowers the filled states of the shell that it acts on and raises the empty ones, so these figures depend on its size.", "In reality the 5f states of Pu are much changed by spin–orbit coupling and by correlation, which are left out, so their figures are only a rough guide.", "The shares of the highest filled and the lowest empty state are means over any states that are degenerate with them. Those within 0.3 eV can differ, since a flatter band nearby can outweigh that state.", "The rest of the states lies in shells that aren't named, such as most elements' outer s, or in no orbital, as between the atoms. Most metals' empty p shells aren't projected on, so their neighbours' counts and shares take in part of that weight.", "The d shell of Pu is wide enough to take in part of the neighbours' states, so its weight in the filled states can be too high.", "These states are calculated without spin–orbit coupling, which would split Hg 5d.", "The remaining notes are on the crystal's structure and ground state.", "In our tests on oxides, the gap in r²SCAN with a U missed measured ones by 0.5 eV on average, and was about as often too wide as too narrow.", "r²SCAN+U can choose the wrong magnetic order, or give one to a crystal that really has none."], "caution": "The crystal's structure or ground state is in some doubt; see the notes after the results.", "structure": {"cell": {"a": 6.569, "b": 6.78, "c": 7.249}, "sites": [["Hg", "2a", 0, 0, 0], ["Co", "2d", 0, 0, 0.5], ["Pu", "4l", 0, 0.5, 0.2607], ["O", "4g", 0.3099, 0, 0], ["O", "4h", 0.2955, 0, 0.5], ["O", "8n", 0, 0.2273, 0.2761]], "relaxed_in": "r²SCAN+U (U = 2.3 eV on Co and 1 eV on Pu)", "starting_structure": "a calculated one from the Alexandria database"}, "values": {"filled_shells": {"Hg 5d": {"electrons_per_atom": 9.7, "centre_eV": -5.42, "lower_mark_eV": -6.4, "upper_mark_eV": -2.5}, "Co 3d": {"electrons_per_atom": 7.1, "centre_eV": -2.98, "lower_mark_eV": -5.3, "upper_mark_eV": -0.7}, "Pu 6d": {"electrons_per_atom": 1.5, "centre_eV": -3.97, "lower_mark_eV": -5.7, "upper_mark_eV": -2.0}, "Pu 5f": {"electrons_per_atom": 4.7, "centre_eV": -2.17, "lower_mark_eV": -4.0, "upper_mark_eV": -0.7}, "O 2p": {"electrons_per_atom": 4.6, "centre_eV": -2.98, "lower_mark_eV": -5.3, "upper_mark_eV": -0.9}}, "shares_within_0.3_eV_of_the_valence_band_top_percent": {"O 2p": 43, "Pu 5f": 27, "Co 3d": 19, "Hg 5d": 4, "Pu 6d": 1, "the rest": 5}, "shares_within_0.3_eV_of_the_conduction_band_bottom_percent": {"Pu 5f": 78, "O 2p": 17, "Co 3d": 2, "Pu 6d": 1, "the rest": 2}, "shares_of_the_highest_filled_state_percent": {"O 2p": 38, "Co 3d": 34, "Pu 5f": 20, "Hg 5d": 2, "Pu 6d": 1, "the rest": 5}, "shares_of_the_lowest_empty_state_percent": {"Pu 5f": 84, "O 2p": 9, "Co 3d": 4, "Pu 6d": 1, "the rest": 2}}, "ground_state": {"method": "r²SCAN+U", "program": "dft", "energy_above_hull_meV_per_atom": 157, "magnetic_order": "antiferromagnetic"}, "notes_on_the_results": {"notes": ["The remaining notes are on the crystal's structure and ground state.", "The ground state's moments on plutonium are the spins alone, without the orbital moments that spin–orbit coupling brings. The real moments on plutonium, and their order, may be quite different, or they may vanish.", "An order of the f orbitals strains the crystal by up to 0.9% and shifts atoms by up to 0.08 Å, which is averaged out in the structure that is given.", "The electrons with a U may settle in several states, and this is the lowest that a search found in this cell."]}, "run_times": {"this_property": ["r²SCAN+U single point with density of states (24 atoms, 100 k-points, 576-point k-mesh for the density of states, spin-polarised): 1.8 min on 16 vCPUs (Intel Xeon)."]}}